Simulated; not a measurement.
{"formula": "EuPSe3", "space_group": "P2_1/c", "property": "magnetic ordering temperature, exchange couplings and magnons", "method": {"name": "r²SCAN+U (U = 5.4 eV on Eu) linear response, with a classical Monte Carlo", "program": "The DFT code and UppASD 6.0.2", "known_error": "It gave 0.5 to 2.9 times the measured one, and came within a quarter for none."}, "notes": ["These values belong to the calculated collinear order, which may well not be the real one, and another order would have others.", "The spins are turned slightly, with all the electrons free to relax, and the energy is mapped on E = −Σ J e·e over pairs of unit vectors, so a positive J favours parallel spins.", "The model leaves out anisotropy, which can hold a collinear order against a small gain.", "The Curie–Weiss temperature is much rougher than an ordering temperature, and can have the wrong sign where couplings compete.", "A coupling's neighbours are the number of such pairs that an atom of its first site has, on average.", "With the same couplings, quantum spins S would have mean-field and Curie–Weiss temperatures (S + 1)/S times as large as these classical ones.", "The model leaves out the spins' dipolar energy, which matters where they order at a few kelvin.", "With a U the couplings and magnons may still be too strong. Classical spins order too low, which can hide that in the temperature.", "The remaining notes are on the crystal's structure and ground state.", "r²SCAN can make the volume of a compound of divalent Eu 5% too small.", "r²SCAN puts europium's filled 4f states too high, so the real gap may be much wider than r²SCAN's.", "r²SCAN+rVV10 can choose the wrong magnetic order, or give one to a crystal that really has none."], "caution": "Some of these results are doubtful; see the notes after them.", "values": {"curie_temperature_K": null, "mean_field_temperature_K": null, "curie_weiss_temperature_K": -2.1, "model_keeps_the_order": false, "magnon_bandwidth_meV": null, "mean_spins_with_what_they_induce_μB": {"Eu": 7.0}, "chief_couplings": [{"pair": "Eu–Eu", "distance_Å": 4.83, "neighbours": 2, "J_meV": 0.03}, {"pair": "Eu–Eu", "distance_Å": 5.17, "neighbours": 2, "J_meV": 0.07}, {"pair": "Eu–Eu", "distance_Å": 5.57, "neighbours": 2, "J_meV": 0.02}, {"pair": "Eu–Eu", "distance_Å": 6.23, "neighbours": 2, "J_meV": -0.18}, {"pair": "Eu–Eu", "distance_Å": 6.38, "neighbours": 2, "J_meV": -0.27}, {"pair": "Eu–Eu", "distance_Å": 6.89, "neighbours": 2, "J_meV": 0.07}]}, "structure": {"cell": {"a": 6.888, "b": 7.744, "c": 11.709, "beta": 124.41}, "sites": [["Eu", "4e", 0.2101, 0.1127, 0.2509], ["P", "4e", 0.1273, 0.6057, 0.0642], ["Se", "4e", 0.1036, 0.1928, 0.9438], ["Se", "4e", 0.2824, 0.6973, 0.9546], ["Se", "4e", 0.378, 0.0075, 0.7679]], "relaxed_in": "r²SCAN+rVV10", "starting_structure": "a measured one from the Crystallography Open Database"}, "ground_state": {"method": "r²SCAN+rVV10", "program": "dft", "energy_above_hull_meV_per_atom": 0, "magnetic_order": "ferromagnetic", "kind_of_order_is_decided_in_this_method": false}, "notes_on_the_results": {"notes": ["Europium's couplings are weak, so they can be sensitive to the PAW data, to the U, and to the orbitals on which that acts, which here are orthogonalised pseudo-atomic ones.", "In this calculation it is an insulator.", "All of one atom's couplings add up to: Eu −0.54 meV. The model fades them out between 7 and 14 Å, and each sum is of the faded ones, though the chief couplings are given whole.", "Cooled in UppASD, the model ends in another collinear order, 0.78 meV per spin below this order. In that state the Eu–Eu pairs at 6.23 Å that are parallel in this order have a mean cosine of −1.00, and the Eu–Eu pairs at 6.38 Å that are parallel in this order have a mean cosine of −1.00.", "In a classical Monte Carlo (UppASD) the cooled state orders at 2.2 K, against 4.0 K in mean field. Since that state isn't the collinear order that was calculated, neither of its temperatures is given as a value. Couplings from small turns may not hold so far from the calculated order, so they suggest only that turning some spins would lower it.", "The response is on a k-mesh of 36 points, with a smearing of 0.05 eV.", "The remaining notes are on the crystal's structure and ground state.", "The magnetic order is undecided, since the lowest states are too close to rank with confidence."]}, "run_times": {"this_property": ["r²SCAN+U single point (20 atoms, 36 k-points, spin-polarised, light settings): 18 s on 16 vCPUs (AMD EPYC).", "r²SCAN+U single point with exchange couplings (20 atoms, 36 k-points, spin-polarised): 9.5 min on 16 vCPUs (Intel Xeon).", "UppASD, classical Heisenberg Monte Carlo temperature scan with the model's ground state (4 spins and 156 couplings per cell, supercells of some thousands of spins): 2.2 min on 2 vCPUs (AMD EPYC).", "Together these used 2.7 vCPU-hours."]}}